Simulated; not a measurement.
{"formula": "La7Ru2Ga2", "space_group": "Imm2", "property": "Bader charges", "method": {"name": "r²SCAN, with Bader's analysis of the density", "program": "our DFT code", "known_error": "In our tests on over 100 crystals, our DFT code's and VASP's mean charges of an element differed by 0.01 e in the median, and by about 0.3 e at most, in perchlorates, where our DFT code's match a calculation with all the electrons."}, "notes": ["Sites are numbered by element in the order of the structure's list, and are given only where an element's atoms differ by 0.05 e or more.", "A Bader charge is not an oxidation state: in a salt it's usually smaller, and in an alloy it also counts how the atoms share the space.", "Our own script averages the atoms' charges, and gives any maximum of the density on a bond between two like atoms of a non-metal or metalloid to those atoms.", "Electrons between the atoms, as in an electride, count as an atom's unless the density has a maximum there."], "values": {"mean_charges_e": {"La": 1.02, "Ru": -1.84, "Ga": -1.75}, "charges_of_unlike_sites_e": {"La1": 1.12, "La2": 1.0, "La3": 0.9, "La4": 1.13}, "mean_basin_volumes_Å3": {"La": 26.5, "Ru": 31.7, "Ga": 34.5}}, "structure": {"cell": {"a": 4.577, "b": 14.702, "c": 9.44}, "sites": [["La", "2a", 0, 0, 0], ["La", "4d", 0, 0.1031, 0.4039], ["La", "4d", 0, 0.3219, 0.647], ["La", "4d", 0, 0.3772, 0.2217], ["Ru", "2a", 0, 0, 0.6752], ["Ru", "2b", 0, 0.5, 0.6986], ["Ga", "4d", 0, 0.2342, 0.9475]], "relaxed_in": "r²SCAN", "starting_structure": "a calculated one from the Alexandria database"}, "ground_state": {"method": "r²SCAN", "program": "our DFT code", "energy_above_hull_meV_per_atom": 65, "magnetic_order": "none"}, "run_times": {"this_property": ["Our DFT code, r²SCAN single point with Bader charges (11 atoms, 288 k-points): 87 s on 4 vCPUs (AMD EPYC)."]}}